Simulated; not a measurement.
{"formula": "Eu3VO6", "space_group": "Cmc2_1", "property": "Mössbauer parameters", "of": {"nucleus": "151Eu"}, "method": {"name": "r²SCAN", "program": "dft", "known_error": "In our tests its isomer shifts missed 26 measured ones by 1.3 mm/s on average, of a range of 14."}, "notes": ["The parameters are for atoms at rest. Velocities are for the γ ray of 21.54 keV. The coupling is eQVzz, for the ground level's tabulated quadrupole moment Q of +903 mb (Stone, IAEA, INDC(NDS)-0833, 2021). A site's number counts its element's sites in the structure's order.", "The isomer shift is against EuF₃, from the density at the nucleus by a straight line that is fitted to the measured shifts of 26 sites. It spreads the shifts of Eu(II) about half as widely again as they are measured. For Eu(III) it has held only in oxides and a fluoride. Beside Cl and Br, r²SCAN left that ion partly divalent, and its shift 4 mm/s too low. We haven't compared this nucleus's calculated couplings with measured ones.", "Spin–orbit coupling is left out, which can move the gradients at and beside Eu. In our tests it moved some heavy elements' by next to nothing, and Bi's in Bi₂Se₃ by over half.", "The gradients are those of the magnetic state, whose order, uneven filling of the orbitals or slight distortion can give a site a gradient or an asymmetry that the structure's symmetry forbids.", "In a metal, Eu that is really trivalent or of intermediate valence can come out too nearly divalent, with a shift that is several mm/s too low.", "The remaining notes are on the crystal's structure and ground state.", "r²SCAN can make the volume of a compound of divalent Eu 5% too small. It also binds trivalent Eu too weakly, by about 0.6 eV for each Eu atom beyond its usual error, in our test against measurement.", "r²SCAN can choose the wrong magnetic order in a metal."], "caution": "The crystal's structure or ground state is in some doubt; see the notes after the results.", "structure": {"cell": {"a": 9.215, "b": 11.691, "c": 5.65}, "sites": [["Eu", "4a", 0, 0.0985, 0], ["Eu", "8b", 0.1976, 0.3994, 0.0296], ["V", "4a", 0, 0.3073, 0.5724], ["O", "4a", 0, 0.2922, 0.2646], ["O", "4a", 0, 0.4494, 0.6687], ["O", "8b", 0.1472, 0.245, 0.7129], ["O", "8b", 0.1595, 0.011, 0.2667]], "relaxed_in": "r²SCAN", "starting_structure": "a guess, made by putting other elements into another crystal's structure, and relaxing or resizing it with learned potentials"}, "values": {"sites": {"Eu1": {"isomer_shift_mm_per_s": -5.3, "quadrupole_coupling_mm_per_s": null}, "Eu2": {"isomer_shift_mm_per_s": -6.8, "quadrupole_coupling_mm_per_s": null}}, "mean_isomer_shift_mm_per_s": -6.3}, "ground_state": {"method": "r²SCAN", "program": "dft", "energy_above_hull_meV_per_atom": 0, "magnetic_order": "ferromagnetic"}, "notes_on_the_results": {"notes": ["At Eu1 the calculation gives a quadrupole coupling eQVzz of +12.26 mm/s, from Vzz = +9.76 along b and η = 0.44, with Vzz in 10²¹ V/m².", "At Eu2 the calculation gives a quadrupole coupling eQVzz of +12.50 mm/s, from Vzz = +9.94 at 80° to its shortest bond (to O) and η = 0.97, with Vzz in 10²¹ V/m².", "No quadrupole coupling is given as a value, since the f shell isn't half full, and this calculation can't be relied on for which of its orbitals are filled.", "No hyperfine field is given, since in our tests at Eu and Gd its contact part was 3 to 8 times the whole measured field.", "The remaining notes are on the crystal's structure and ground state.", "Its Eu has a moment of about 6 μB, which marks it as trivalent, or nearly so. The real trivalent ion has no moment in its ground state, since its orbital moment, which is left out here, cancels its spin. r²SCAN also puts its one empty majority-spin 4f level at or just above the Fermi level, which closes any real gap or makes it far too narrow.", "r²SCAN puts europium's filled 4f states too high, which often closes a gap, and then makes its magnetic order unreliable. In that functional the crystal's electrons nearly fill whole bands, so the real one may well be a semiconductor."]}, "run_times": {"this_property": ["r²SCAN single point with electric field gradients, 2 runs (20 atoms, spin-polarised): 5.2 min (288 k-points) and 10 min (588 k-points) on 16 vCPUs (Intel Xeon)."]}}